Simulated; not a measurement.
{"formula": "Pd7P3", "space_group": "R-3", "property": "phonon-limited electrical resistivity", "method": {"name": "Harmonic phonons and their coupling to the electrons by linear response in PBEsol, without spin–orbit coupling, and then the Boltzmann equation, whose result our own script scales to the converged plasma energy", "program": "dft", "known_error": "In our tests on 16 compounds, which were without spin–orbit coupling, it gave 0.45 to 1.6 times the measured resistivities, and typically 0.75 times."}, "notes": ["The mesh of phonons stands for a supercell 12 Å wide. The electrons' smearing of 0.4 eV, with which the phonons were calculated, can hide a weak charge-density wave. For the sums over the Fermi surface, the phonons and their coupling were interpolated onto a much denser mesh.", "The resistivity that is given without an axis is the inverse of the conductivity's mean over directions, the mean free path is a mean too, and the plasma energy a root mean square.", "In our tests on 19 superconductors, which were without spin–orbit coupling, λ in PBEsol missed the value inferred from experiment by a factor of 1.4 on average.", "It's in PBEsol since the DFT code's linear response in r²SCAN, as we've set it up, could have outlasted the time that we give a run."], "caution": "Some of these results are doubtful; see the notes after them.", "structure": {"cell": {"a": 11.984, "c": 7.126}, "sites": [["Pd", "6c", 0, 0, 0.1989], ["Pd", "18f", 0.0307, 0.2364, 0.3818], ["Pd", "18f", 0.072, 0.5736, 0.6516], ["P", "18f", 0.0089, 0.1931, 0.7177]], "relaxed_in": "r²SCAN", "starting_structure": "a calculated one from the Materials Project"}, "values": {"resistivity_300K_microohm_cm": 69, "resistivity_by_axis_300K_microohm_cm": {"a": 71, "c": 66}, "resistivity_rise_300K_percent_per_K": 0.35, "resistivity_77K_microohm_cm": 14, "resistivity_of_8nm_wire_along_best_of_three_axes_300K_microohm_cm": 91, "current_weighted_mean_free_path_300K_nm": 3.6, "drude_lifetime_300K_fs": 8.1, "electronic_thermal_conductivity_by_wiedemann_franz_300K_W_per_m_K": 11, "plasma_energy_eV": 3.0, "plasma_energy_by_axis_eV": {"a": 2.9, "c": 3.0}, "root_mean_square_fermi_speed_1e6_m_per_s": 0.37, "states_of_both_spins_at_fermi_level_per_eV_per_atom": 0.34, "electron_phonon_coupling_lambda": 0.51, "transport_electron_phonon_coupling": 0.53, "phonon_energy_below_which_half_of_the_transport_coupling_lies_meV": 8.8, "phonon_energy_below_which_half_of_the_resistivity_at_77K_lies_meV": 7.4}, "ground_state": {"method": "r²SCAN", "program": "dft", "energy_above_hull_meV_per_atom": 5, "magnetic_order": "none"}, "notes_on_the_results": {"notes": ["The values aren't for the structure given, but for the one to which it relaxes again in PBEsol, where its volume is 2.6% smaller.", "In μΩ cm, the resistivity is 1207 times the transport coupling, λ_tr, over the square of the plasma energy in eV, times 0.97 for how fully 300 K excites the phonons, and times 0.96 for the rest: the current favours the states that scatter least, and the bands change within kT of the Fermi level. The rise with temperature and the value at 77 K are by Ziman's formula, which at 77 K lay 10 to 80% above the full Boltzmann equation in our tests.", "The wire is a square one along c, the best of three directions at right angles, whose walls scatter every electron diffusely. Wires in other directions may differ: in our two tests on cubic metals, they gave up to 7% more in NiAl, and about twice as much in ReO₃.", "The mean free path isn't scaled to the converged plasma energy, and its convergence with the mesh for the Fermi surface wasn't checked. With an eighth of the points on the mesh for the Fermi surface, the resistivity comes out within 1%, and the wire's differs by under 1%. The full mesh's density of states is within 3% of the converged one. The phonons' own mesh wasn't refined. At q = (0.5, 0, 0.5) and q = (0.5, 0.5, 0) in the reciprocal axes of the cell that is given, where a distortion would double the primitive cell, the phonons are merely interpolated, so an instability there could be missed.", "The remaining notes are on the crystal's structure and ground state.", "The crystal's relaxation began in space group R3 with 20 atoms in the primitive cell, and ended within 0.03 Å of the higher symmetry of space group R-3."]}, "run_times": {"this_property": ["PBEsol single point (20 atoms, 32 k-points): 14 s on 4 vCPUs (Intel Xeon).", "PBEsol single point (20 atoms, 7×7×7 k-mesh): 19 s on 16 vCPUs (Intel Xeon).", "PBEsol relaxation (20 atoms, 160 k-points, 7 steps): 25 s on 16 vCPUs (Intel Xeon).", "PBEsol DFPT electron–phonon coupling with its ground state, Boltzmann resistivity and Eliashberg equations (20 atoms, 108 k-points, 4-point q-mesh, 2,048-point fine k- and q-mesh): 2.9 h on 60 vCPUs (Intel Xeon).", "Together these used 176 vCPU-hours."]}}